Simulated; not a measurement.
{"formula": "ZnSc2O4", "space_group": "Fd-3m", "property": "point defect", "of": {"defect": "Li on Zn's site"}, "method": {"name": "HSE06 supercell at one k-point, with the atoms held where r²SCAN left them after a search in PBEsol, and corrected for its size", "program": "VASP 6.6.1, with our DFT code for the band gap and the permittivities, and pydefect 0.10.1 for the correction", "known_error": "Only two deep acceptors' levels were checked, which were 0.06 and 0.13 eV deeper than measured; it binds localised holes less deeply than our study in r²SCAN, by up to 2 eV in the widest gaps."}, "notes": ["Charges from +1 to −1 were calculated, in a supercell of 84 atoms whose images lie 10.7 Å apart. There, at one mean-value k-point, away from Γ, VASP relaxed nine defect structures with PBEsol, and then, with r²SCAN, the best at each charge that the defect held. A relaxation stops, often at its first step in the second functional, once it is predicted to gain under 4 meV more in the first or 8 meV in the second, and that gain is counted. One that runs out of steps may have up to 50 meV left. The size correction (after Kumagai and Oba) uses a static permittivity of 15.5.", "This Li has no valence electron left to give once the defect's charge is −1, so at +1 the further holes are on the host's atoms. Only the nearest neighbours are listed, so longer bonds may be left out.", "The remaining notes are on the crystal's structure and ground state.", "The gap in r²SCAN is typically 20 to 30% too narrow, by our tests."], "caution": "Some of these results are doubtful; see the notes after them.", "values": {"host_band_gap_eV": 4.88, "stable_charges": null, "transition_levels": [{"charges": "+1/-1", "above_valence_band_eV": null, "below_conduction_band_eV": null}]}, "structure": {"origin_choice": 2, "cell": {"a": 8.727}, "sites": [["Zn", "8a", 0.125, 0.125, 0.125], ["Sc", "16d", 0.5, 0.5, 0.5], ["O", "32e", 0.2587, 0.2587, 0.2587]], "relaxed_in": "r²SCAN", "starting_structure": "a calculated one from the Open Quantum Materials Database"}, "ground_state": {"method": "r²SCAN", "program": "our DFT code", "energy_above_hull_meV_per_atom": 41, "magnetic_order": "none"}, "notes_on_the_results": {"notes": ["VASP then ran HSE06 on three of the defect's structures and on the perfect cell, with the atoms held. Those are the states that were stable in r²SCAN or might become so, and the hybrid hasn't tested any other charge. The valence-band top is the perfect cell's highest level, moved by r²SCAN's step from its k-point to the true top, and the gap of 4.9 eV is HSE06's by our DFT code.", "As the Fermi level rises through the gap, the defect's charge seems to go from +1 to −1. (+1/−1) isn't settled: at a charge of 0, the study in r²SCAN, with self-interaction taken out, traps its hole, and the hybrid binds it less than that study does, and by under 0.6 eV if at all, on a structure from that study. Whatever that state's energy, the charges +1 and −1 cross 0.42 eV above the valence-band top and 4.46 eV below the conduction-band bottom, so the acceptor level is at least that deep. The charge of +1 may not be stable at all, since the state at a charge of 0 may lie lower.", "Counting from the valence-band top, the study from r²SCAN's energies, in the same gap, has (+1/0) unsettled at 0.15 eV; (0/−1) at 0.44 eV. That study's energy at a charge of 0 isn't plain r²SCAN's, whose self-interaction tends to spread a carrier. The trapped hole's energy is taken from its orbital, as calculated in the same structure without that carrier.", "At a charge of −1, it has 4 O at 2.09 to 2.13 Å, where Zn had 4 O at 2.02 Å. At a charge of +1, it has 4 O at 1.98 to 2.18 Å, where Zn had 4 O at 2.02 Å, and lies 0.3 Å off the site, and 2 O atoms have moved 0.8 to 0.9 Å off their sites, and two O have formed a bond of 1.52 Å.", "At a charge of +1, HSE06 leaves a force of 0.7 eV/Å, net of any in the perfect cell, on an atom, so that state might gain up to some tenths of an eV by relaxing. With self-interaction taken out, the study in r²SCAN traps a hole 0.44 eV from the valence-band top, at a charge of 0. Methods can differ by half an eV or more on such a carrier, even on one structure.", "These further numbers aren't settled. A state at a charge of 0 isn't counted, since a carrier is bound less than in r²SCAN with its self-interaction taken out. If it is counted, then by HSE06's own states, at +1, 0 and −1, the metastable (0/−1) lies 0.24 eV above the valence-band top.", "HSE06 often makes so wide a gap too narrow, by a few tenths of an eV or, in the widest, by over 2 eV, so levels may lie further from one edge or both than is given, and one just inside the true gap may be missed."]}, "run_times": {"this_property": ["Our DFT code, r²SCAN single point (14 atoms, 4×4×4 k-mesh): 3 s on 4 vCPUs (AMD EPYC 9R45).", "Our DFT code, HSE06 single point (14 atoms, 3×3×3 k-mesh): 9 s on 16 vCPUs (AMD EPYC).", "Our DFT code, r²SCAN single point with band energies (14 atoms, 5×5×5 k-mesh, bands at 4 k-points): 6 s on 4 vCPUs (Intel Xeon Platinum 8375C).", "Our DFT code, r²SCAN DFPT Γ-point phonons, permittivity and Born charges with their ground state (14 atoms, 4×4×4 k-mesh, further k-points of its own for the field's response): 87 s on 4 vCPUs (Intel Xeon Platinum 8375C).", "pydefect, finite-size charge corrections, 13 runs: 2 to 3 s each on 4 vCPUs (AMD EPYC), summing to 32 s.", "Its runs, timed or not, include those on the perfect crystal, and the semilocal search for the defect's structures."]}}